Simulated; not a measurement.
{"formula": "Ag3PdBr7", "space_group": "Cm", "property": "refractive index and optical absorption", "method": {"name": "r²SCAN+rVV10 by independent particles, moved to HSE06's gap, without excitons, local fields, phonons or spin–orbit coupling", "program": "dft", "known_error": "In our tests on 54 crystals with direct gaps over 1.2 eV, it missed the refractive index measured below the gap by 3% on average, while Abbe numbers were about a quarter too high, and absorption near the edge was often only half the measured."}, "notes": ["The onsets share the error of HSE06's gap. In our tests on nine compounds of Pd, Pt or Ir without moments, none an oxide, fluoride or chloride, HSE06 missed the measured gap by 0.3 eV on average, either way.", "Coordinates of k are in the reciprocal axes of the conventional cell.", "The remaining notes are on the crystal's structure and ground state.", "r²SCAN+rVV10 puts Cu's and Ag's filled d levels too high, so such a compound's gap is typically 1 to 2 eV too narrow, and can close."], "caution": "Some of these results are doubtful; see the notes after them.", "values": {"refractive_index_at_long_wavelengths": 2.89, "electronic_permittivity": 8.35, "refractive_index_at_589_nm": 2.29, "refractive_index_at_589_nm_by_polarisation": {"at 51° from c": 1.99, "along b": 2.49, "at 20° from a": 2.48}, "birefringence_at_long_wavelengths": 0.407, "birefringence_at_589_nm": 0.506, "abbe_number": null, "onset_of_direct_absorption_at_1_per_μm_eV": 1.13, "onset_above_band_gap_eV": 0.31, "onset_of_direct_absorption_at_10_per_μm_eV": 1.36, "direct_absorption_at_589_nm_per_μm": 29, "efficiency_of_an_ideal_solar_cell_0.5_μm_thick_by_direct_absorption_percent": 20.9}, "structure": {"cell": {"a": 12.425, "b": 7.572, "c": 7.539, "beta": 120.8}, "sites": [["Ag", "2a", 0, 0, 0], ["Ag", "4b", 0.1787, 0.2634, 0.5037], ["Pd", "2a", 0.5817, 0, -0.0452], ["Br", "2a", 0.468, 0, 0.1442], ["Br", "2a", 0.7148, 0, 0.7873], ["Br", "2a", 1.0202, 0, 0.3706], ["Br", "4b", 0.2219, 0.2604, 0.1825], ["Br", "4b", 0.4407, 0.2324, 0.7122]], "relaxed_in": "r²SCAN+rVV10", "starting_structure": "a calculated one from the Alexandria database"}, "ground_state": {"method": "r²SCAN+rVV10", "program": "dft", "energy_above_hull_meV_per_atom": 56, "magnetic_order": "none"}, "notes_on_the_results": {"notes": ["Every transition is moved up by 0.60 eV, which makes the least direct gap 1.10 eV, as in HSE06. The band gap in HSE06 is 0.82 eV, and without phonons nothing is absorbed between the two.", "The transition across r²SCAN+rVV10's least direct gap, at the zone-boundary point k = (1, 0, −0.5), is forbidden or nearly so: its Kane energy 2|p|²/m is under 0.01 eV. No transition at that point up to 3.0 eV higher has a mean Kane energy of 1 eV.", "The polarisations' onsets lie close together: their spread, from where one reaches 1 per μm to where all do, is 0.06 eV.", "Up to 8 eV, the mean ε₂, smoothed by 0.1 eV, has peaks of 11 at 1.6 eV and 2.4 at 5.1 eV.", "Light of 589 nm lies above the direct gap, so the index there is the real part of a complex one, which we haven't tested and which can change fast with the wavelength. The mean index doesn't rise from 656 nm to 486, where it is 2.41 and 1.99, so it has no Abbe number.", "Sunlight (AM1.5G) offers 53.5 mA/cm² above the band gap of 0.82 eV, of which a film 500 nm thick on a mirror, with no reflection at its front, absorbs 43.2 by direct transitions. With only the radiative loss of a perfect absorber with that gap, a film's efficiency would be 20.9%. That is as uncertain as the absorption near the edge.", "The shift exceeds the gap that it corrects, so the strength of the absorption near the edge is uncertain.", "The remaining notes are on the crystal's structure and ground state.", "The crystal's relaxation moved far from the starting structure.", "The crystal's strongest bonds, judged by their lengths, formed layers before its relaxation, and now form a three-dimensional network."]}, "run_times": {"this_property": ["HSE06 single point with band energies (11 atoms, 48 k-points, bands at 3 k-points): 20 s on 16 vCPUs (AMD EPYC).", "HSE06 single point (11 atoms, 48 k-points): 33 s on 16 vCPUs (Intel Xeon).", "r²SCAN+rVV10 single point with independent-particle optics (11 atoms, 5×5×5 k-mesh, 122 bands, k·p interpolation between the k-points): 26 s on 16 vCPUs (AMD EPYC).", "r²SCAN+rVV10 single point with independent-particle optics (11 atoms, 5×5×5 k-mesh, 1 k-point for the optics, 20 empty bands): 31 s on 16 vCPUs (Intel Xeon).", "Together these used 29 vCPU-minutes."]}}